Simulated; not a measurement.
{"formula": "Ni3PdGa3Al", "space_group": "R3", "property": "optical response and colour of a metal", "method": {"name": "r²SCAN", "program": "dft", "known_error": "In our tests on 21 metals, its reflectance near 633 nm missed the measured one by 4 percentage points in the median, but by 19 to 28 in copper, TiN and AuAl₂, and in an earlier test by 38 in VN."}, "notes": ["The spectrum is that of independent particles, without local fields or spin–orbit coupling. The free electrons' damping isn't calculated, but taken as 0.1 eV. The transitions between bands are smeared by 0.1 eV, and their lifetimes, which would smooth peaks and dips, are left out.", "A reflectance is a flat surface's at normal incidence, and the colour is that of its mirror reflection in daylight. They and ε are means over polarisations. The film is free-standing and has that mean ε, and the sunlight is AM1.5G. The sphere is far smaller than the wavelength, and a value for a range is a mean over photon energy.", "The lowest plasmon is taken as the first energy at which ε₁ rises through zero with an ε₂ under 2, or under 5 if that zero is sharp. The strongest peak of energy loss can lie far higher. Over 8 eV ε₁ often grazes zero, so the plasmon can be many eV wide, and another zero could have counted. Its energy hasn't been tested against measurement."], "structure": {"cell": {"a": 6.59, "c": 8.19}, "sites": [["Ni", "9b", 0.0249, 0.764, 0], ["Pd", "3a", 0, 0, 0.5225], ["Ga", "9b", 0.101, 0.401, 0.4394], ["Al", "3a", 0, 0, 0.2196]], "relaxed_in": "r²SCAN", "starting_structure": "a calculated one, made by putting other elements into a structure from the Materials Project or the Crystallography Open Database and relaxing it with the learned potential PET-OMat"}, "values": {"unscreened_plasma_energy_of_free_electrons_eV": 3.43, "least_unscreened_plasma_energy_over_polarisations_eV": 3.18, "polarisation_of_plasmon_and_onset": "across c", "lowest_plasmon_eV": 17.45, "interband_onset_eV": null, "reflectance_percent": {"450 nm": 50, "550 nm": 54, "633 nm": 52, "650 nm": 52}, "permittivity_at_633_nm": {"ε1": 3.6, "ε2": 21}, "interband_ε2": {"0.5 eV": 37, "0.75 eV": 53, "1 eV": 34, "1.25 eV": 30, "1.5 eV": 27, "2 eV": 21, "3 eV": 15, "5 eV": 10}, "colour_CIELAB": {"L*": 78, "a*": -3, "b*": 3, "C*": 4}, "sunlight_absorbed_by_an_opaque_piece_percent": 44, "daylight_through_a_10_nm_film_percent": 21, "width_of_hyperbolic_range_eV": 0.0, "absorption_of_a_small_sphere_in_water_um2_per_um3": {"400 to 700 nm": 14, "700 to 1350 nm": 4.8}, "mean_interband_ε2_from_800_to_2500_nm": 38}, "ground_state": {"method": "r²SCAN", "program": "dft", "energy_above_hull_meV_per_atom": 41, "magnetic_order": "none"}, "notes_on_the_results": {"notes": ["The free electrons' plasma energy is 3.43 eV (3.5 across c and 3.2 along c). The plasmon is given for light polarised across c, where the crystal conducts best. That polarisation's ε₁ first rises through zero at 0.48 eV, but with an ε₂ of 50 that is too damped to count as a plasmon. The lowest zero that is sharp, or has little loss, is the plasmon at 17.45 eV.", "Up to 8 eV, the mean ε₂ of the transitions between bands has a local peak of 57 at 0.7 eV. For light polarised across c, the ε₂ of the transitions between bands is already over 1 at 0.3 eV, the lowest energy that is looked at, so no onset is given. A clear window, in which it stays under 1 just above the plasmon, is looked for only where the plasmon lies under 5 eV.", "The absorption of a small sphere of it in water has no strong, clear peak between 0.5 and 5 eV, but rises to 47 μm² per μm³ by 5 eV. The sphere's plasmon needs ε₁ near −3.5 and a small ε₂.", "From 2.30 eV to 3.03 eV, ε₁ is negative for one polarisation and positive for another, and that is the widest of several such stretches. But to count as hyperbolic it has to be larger in size than ε₂ in both, and no such range is 0.05 eV wide. Within that stretch it comes nearest at 2.57 eV, where ε is −3.0 + 17i across c and 2.9 + 16i along c."]}, "run_times": {"this_property": ["r²SCAN single point with independent-particle optics (8 atoms, 648 k-points, 112 bands, k·p interpolation between the k-points): 2.1 min on 4 vCPUs (AMD EPYC)."]}}